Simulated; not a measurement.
{"formula": "Pd8SbTe2", "space_group": "C2/m", "property": "orbital make-up of the electronic states", "method": {"name": "r²SCAN, with Löwdin's projections of the states", "program": "our DFT code", "known_error": "In our tests on 61 crystals, our DFT code and VASP agreed within 0.05 eV on a centre and 1 point on a share nine times in ten, but another choice of orbitals often changes a share by 10 to 60% of itself, and typically moves a centre by 0.1 eV, or by 0.3 for an early metal's d and 0.7 for a metal's p."}, "notes": ["Our DFT code projects the states on free atoms' orbitals, made orthogonal by Löwdin's method, and our own script averages over energy, so counts and shares are approximate.", "A shell's centre is the mean energy of the middle 80% of its filled states, over all its element's atoms, and its marks are the means around their 10% and 90% points. Its count includes its share of the bonds, so a formally empty shell has one too.", "Energies are from the Fermi level, and states are counted down to −12 eV, or −17 for Sb 5s, Sb 5p, Te 5s and Te 5p. A shell may have gaps between its marks, so its centre is a mean and needn't be a level. Weight in a distant band can pull a mark far out, and the centre too.", "Densities of states are of both spins, and are converged to about 5%, except beside narrow peaks and in dips. Those at the Fermi level are averaged over about 0.1 eV, so beside a steep edge they take in its tail.", "The rest of the states lies in shells that aren't named, such as most elements' outer s, or in no orbital, as between the atoms. Most metals' empty p shells aren't projected on, so their neighbours' counts and shares take in part of that weight.", "These states are calculated without spin–orbit coupling, which would split Sb 5p and Te 5p."], "structure": {"cell": {"a": 15.19, "b": 4.176, "c": 6.263, "beta": 107.67}, "sites": [["Pd", "4i", 0.0856, 0, 0.4472], ["Pd", "4i", 0.1767, 0, 0.9274], ["Pd", "4i", 0.3562, 0, 0.7974], ["Pd", "4i", 0.4644, 0, 0.2533], ["Sb", "2a", 0, 0, 0], ["Te", "4i", 0.3067, 0, 0.3401]], "relaxed_in": "r²SCAN", "starting_structure": "a calculated one from the Alexandria database"}, "values": {"filled_shells": {"Pd 4d": {"electrons_per_atom": 9.4, "centre_eV": -2.94, "lower_mark_eV": -5.0, "upper_mark_eV": -1.3}, "Sb 5s": {"electrons_per_atom": 1.6, "centre_eV": -10.29, "lower_mark_eV": -11.2, "upper_mark_eV": -2.3}, "Sb 5p": {"electrons_per_atom": 3.1, "centre_eV": -4.81, "lower_mark_eV": -6.4, "upper_mark_eV": -1.2}, "Te 5s": {"electrons_per_atom": 1.7, "centre_eV": -12.5, "lower_mark_eV": -13.5, "upper_mark_eV": -4.8}, "Te 5p": {"electrons_per_atom": 4.0, "centre_eV": -4.88, "lower_mark_eV": -6.7, "upper_mark_eV": -1.0}}, "states_at_the_fermi_level_per_eV_per_atom": 0.38, "mean_states_per_eV_per_atom_in_ranges_from_the_fermi_level": {"−1.5 to 0 eV": 0.8, "−0.3 to 0 eV": 0.35, "0 to 0.3 eV": 0.52, "0 to 1.5 eV": 0.41}, "shares_at_the_fermi_level_percent": {"Pd 4d": 52, "Te 5p": 20, "Sb 5p": 11, "Te 5s": 3, "Sb 5s": 2, "the rest": 12}, "states_at_the_fermi_level_per_eV_per_atom_of_its_element": {"Pd 4d": 0.28, "Sb 5s": 0.069, "Sb 5p": 0.45, "Te 5s": 0.067, "Te 5p": 0.43}}, "ground_state": {"method": "r²SCAN", "program": "our DFT code", "energy_above_hull_meV_per_atom": 32, "magnetic_order": "none"}, "notes_on_the_results": {"notes": ["Within 1.5 eV of the Fermi level the density of states, per eV and atom and averaged over about 0.1 eV, is highest (1.45) at the lower end of that range. Within 1.5 eV of the Fermi level it is lowest (0.096) at the upper end of that range."]}, "run_times": {"this_property": ["Our DFT code, r²SCAN single point with density of states (11 atoms, 486 k-points, 2,816-point k-mesh for the density of states): 95 s on 16 vCPUs (AMD EPYC)."]}}